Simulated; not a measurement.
{"formula": "Ru3B", "space_group": "Cmcm", "property": "Mössbauer parameters", "of": {"nucleus": "99Ru"}, "method": {"name": "r²SCAN", "program": "dft", "known_error": "In our tests its isomer shifts missed 11 measured ones by 0.06 mm/s on average, of a range of 1.9."}, "notes": ["The parameters are for atoms at rest. Velocities are for the γ ray of 89.4 keV. The coupling is eQVzz, for the excited level's tabulated quadrupole moment Q of +231 mb (Stone, IAEA, INDC(NDS)-0833, 2021). A site's number counts its element's sites in the structure's order.", "The isomer shift is against Ru metal, from the density at the nucleus by a straight line that is fitted to the measured shifts of 11 sites. Four of those are complex ions, which we calculated in salts of our own choice. We haven't compared this nucleus's calculated couplings with measured ones."], "structure": {"cell": {"a": 2.798, "b": 9.012, "c": 7.385}, "sites": [["Ru", "4c", 0, 0.0816, 0.25], ["Ru", "8f", 0, 0.3676, 0.067], ["B", "4c", 0, 0.7645, 0.25]], "relaxed_in": "r²SCAN", "starting_structure": "a guess, made by putting other elements into another crystal's structure, and relaxing or resizing it with learned potentials"}, "values": {"sites": {"Ru1": {"isomer_shift_mm_per_s": -0.18, "quadrupole_coupling_mm_per_s": 0.22, "Vzz_1e21_V_per_m2": 2.78, "asymmetry": 0.53, "Vzz_axis": "along c"}, "Ru2": {"isomer_shift_mm_per_s": -0.15, "quadrupole_coupling_mm_per_s": 0.23, "Vzz_1e21_V_per_m2": 2.95, "asymmetry": 0.3, "Vzz_axis": "at 81° to its shortest bond (to B)"}}, "mean_isomer_shift_mm_per_s": -0.16}, "ground_state": {"method": "r²SCAN", "program": "dft", "energy_above_hull_meV_per_atom": 58, "magnetic_order": "none"}, "notes_on_the_results": {"notes": ["By Löwdin's projections, Ru1's d orbitals hold 7.18 electrons, and dxy + dx²−y² − (dxz + dyz)/2 − dz² is −0.06, with z along the axis of Vzz; Ru2's d orbitals hold 7.15 electrons, and dxy + dx²−y² − (dxz + dyz)/2 − dz² is −0.01, with z along the axis of Vzz. These counts move charge from anions to cations, so they compare only between sites with like neighbours, and to about 0.03 electron. A positive imbalance makes Vzz more positive, but uneven p orbitals, which aren't counted, often outweigh it."]}, "run_times": {"this_property": ["r²SCAN single point with electric field gradients, 2 runs (8 atoms): 11 s (2,160 k-points) and 15 s (4,200 k-points) on 16 vCPUs (AMD EPYC).", "r²SCAN single point (8 atoms, 960 k-points): 23 s on 4 vCPUs (AMD EPYC).", "Together these used 8.5 vCPU-minutes."]}}